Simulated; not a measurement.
{"formula": "HgBeTe2", "space_group": "I-42d", "property": "quasiparticle band gap", "method": {"name": "G₀W₀ from r²SCAN, without phonons or spin–orbit coupling, but for the values that name the coupling", "program": "dft", "known_error": "In our tests on 16 semiconductors with heavy atoms, none an oxide, G₀W₀ from r²SCAN missed the measured band gap by 0.2 eV on average without spin–orbit coupling, and by 0.13 with it."}, "notes": ["For the gap with spin–orbit coupling, each band edge is moved as the coupling moves it in r²SCAN.", "The DFT code gives the quasiparticle levels, and our own scripts extrapolate them in plane waves and k-points and interpolate them onto a denser mesh of k-points."], "structure": {"cell": {"a": 6.127, "c": 11.804}, "sites": [["Hg", "4a", 0, 0, 0], ["Be", "4b", 0, 0, 0.5], ["Te", "8d", 0.3021, 0.25, 0.125]], "relaxed_in": "r²SCAN+rVV10", "starting_structure": "a calculated one from the Alexandria database"}, "values": {"band_gap_eV": 2.08, "gap_type": "direct", "valence_top_at": "Γ", "conduction_bottom_at": "Γ", "least_direct_gap_eV": 2.08, "numerical_error_eV": 0.05, "quasiparticle_weight_at_valence_top": 0.78, "quasiparticle_weight_at_conduction_bottom": 0.79, "gap_between_the_same_states_in_r²SCAN_eV": 1.5, "gap_between_the_same_states_with_bare_exchange_eV": 6.8, "band_gap_with_spin_orbit_eV": 1.79, "least_direct_gap_with_spin_orbit_eV": 1.79}, "ground_state": {"method": "r²SCAN+rVV10", "program": "dft", "energy_above_hull_meV_per_atom": 13, "band_gap_eV": 1.45, "band_gap_with_spin_orbit_eV": 1.18, "magnetic_order": "none"}, "notes_on_the_results": {"notes": ["G₀W₀ starts from r²SCAN without rVV10, whose gap on this structure is 1.48 eV.", "On 64 k-points, with the screening and the empty bands cut off at 100 eV, G₀W₀'s gap is an unconverged 2.05 eV. Extrapolating the mesh, from 32 and 64 points, changes that by +0.01 eV. Extrapolating the basis, by runs with harder PAW files and cutoffs of up to 260 eV on a coarser mesh, and by a remainder that is fitted to higher cutoffs in small cells, changes it by +0.02 eV. The numerical error is about ±0.05 eV, mostly from the basis."]}, "run_times": {"this_property": ["G₀W₀@r²SCAN quasiparticle energies with their ground state, 4 runs (8 atoms): from 8 s (4 k-points, 557 bands, 100 eV screening cutoff) to 35 s (32 k-points, 557 bands, 100 eV screening cutoff) on 4 vCPUs (AMD EPYC), summing to 87 s.", "G₀W₀@r²SCAN quasiparticle energies with their ground state, 2 runs (8 atoms): 34 s (4×4×4 k-mesh, 557 bands, 100 eV screening cutoff) and 37 s (4 k-points, 2,165 bands, 260 eV screening cutoff) on 16 vCPUs (AMD EPYC).", "r²SCAN+rVV10 single point with band energies, 2 runs (8 atoms, 75 k-points): 6 s (bands at 9 k-points) and 7 s (bands at 1 k-point) on 4 vCPUs (AMD EPYC).", "r²SCAN single point, 2 runs (8 atoms): 9 s (75 k-points) and 15 s (200 k-points) on 4 vCPUs (AMD EPYC).", "r²SCAN single point with band energies, 2 runs (8 atoms, 75 k-points): 14 s (bands at 50 k-points) and 14 s (bands at 19 k-points) on 4 vCPUs (AMD EPYC).", "r²SCAN+SOC single point with band energies (8 atoms, 75 k-points, with a search for the band edges over many further k-points): 12 s on 16 vCPUs (AMD EPYC).", "r²SCAN single point with band energies (8 atoms, 75 k-points, bands at 1 k-point): 7 s on 4 vCPUs (AMD EPYC).", "Together these used 33 vCPU-minutes."]}}